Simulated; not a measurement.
{"formula": "Ti2Si2O7", "space_group": "C2/m", "property": "dielectric response", "method": {"name": "r²SCAN+U (U = 1.4 eV on Ti) finite displacements for the vibrations and the Born charges, by forces and Berry phases, and HSE06 perturbation theory for the electronic permittivity, at 0 K, in its magnetic order and averaged over that order's domains", "program": "dft", "known_error": "In our tests of this method on magnetic insulators in which HSE06 gave a value, most of them with a U, the electronic permittivity was typically 5% from the measured one (12 crystals, whose mean errors reached 10%), and the static one typically 7% (15, many measured at room temperature, whose mean errors reached 21%)."}, "notes": ["Perturbation theory here doesn't take r²SCAN with spin, so the electronic permittivity is HSE06's, on the same structure.", "The indices and the reflectance, at normal incidence, hold well below the gap and above the vibrations, and the polarisability is by Clausius and Mossotti's relation. A single permittivity is a mean over directions, and the single index and the reflectance follow from the mean electronic permittivity. The principal indices are listed lowest first, and the birefringence is their spread.", "Tensors have x along a and y in the plane of a and b, and a Born tensor is that of the atom at its site's listed position, with a row for each direction of the field. An element's sites are numbered in the structure's order.", "The listed frequencies are harmonic, at Γ and transverse, with each degenerate set given once, and a negative one is imaginary. Stability away from Γ wasn't calculated.", "The remaining notes are on the crystal's structure and ground state.", "r²SCAN+U can choose the wrong magnetic order, or give one to a crystal that really has none.", "A U can give moments to a compound with one d electron that really has none, as it does the metal SrVO₃, and VO₂, whose ions really pair."], "caution": "Some of these results are doubtful; see the notes after them.", "values": {"static_permittivity": null, "electronic_permittivity": 3.45, "ionic_permittivity": null, "refractive_index": 1.86, "principal_refractive_indices": [1.83, 1.854, 1.885], "birefringence": 0.055, "reflectance_below_the_gap": 0.09, "electronic_polarisability_Å3_per_formula_unit": 13.0, "static_permittivity_tensor": null, "electronic_permittivity_tensor": [[3.55, 0, 0.03], [0, 3.44, 0], [0.03, 0, 3.35]], "born_charges_e": [{"site": "Ti", "mean": 3.7, "tensor": [[4.13, 0, 0.14], [0, 3.73, 0], [0.23, 0, 3.24]]}, {"site": "Si", "mean": 3.78, "tensor": [[3.71, 0, -0.09], [0, 3.54, 0], [-0.31, 0, 4.09]]}, {"site": "O1", "mean": -2.03, "tensor": [[-3.26, 0, 0.58], [0, -1.24, 0], [0.59, 0, -1.57]]}, {"site": "O2", "mean": -2.14, "tensor": [[-1.7, 0, -0.58], [0, -2.08, 0], [-0.55, 0, -2.63]]}, {"site": "O3", "mean": -2.16, "tensor": [[-2.25, 0.21, 0.12], [0.25, -2.28, 0.83], [0.16, 0.81, -1.96]]}], "infrared_active_frequencies_cm-1": [147, 168, 253, 263, 304, 360, 395, 491, 501, 519, 594, 828, 853, 896, 1173], "permittivity_that_each_adds": null, "other_optical_frequencies_cm-1": [-50, 204, 249, 289, 297, 372, 400, 431, 433, 497, 546, 683, 921, 937, 943], "highest_polar_longitudinal_frequency_cm-1": 1242}, "structure": {"cell": {"a": 6.401, "b": 8.435, "c": 4.606, "beta": 101.97}, "sites": [["Ti", "4g", 0, 0.3106, 0], ["Si", "4i", 0.2282, 0, 0.4067], ["O", "2c", 0, 0, 0.5], ["O", "4i", 0.3957, 0, 0.7249], ["O", "8j", 0.2397, 0.1589, 0.2075]], "relaxed_in": "r²SCAN+U (U = 1.4 eV on Ti)", "starting_structure": "a calculated one from the Open Quantum Materials Database"}, "ground_state": {"method": "r²SCAN+U", "program": "dft", "energy_above_hull_meV_per_atom": 3, "magnetic_order": "antiferromagnetic"}, "notes_on_the_results": {"notes": ["The static permittivity is too unsure to count as a result. A vibration at Γ is imaginary, at 50i cm⁻¹, so in r²SCAN+U the crystal would distort, unless zero-point motion or heat holds it. The ions' response holds only at a minimum. Moving the atoms along the vibration at 50i cm⁻¹ would lower the space group to P-1. As calculated, the static permittivity would be 9.16 along b, and from 10.6 to 11.5 in the plane of a and c, with a mean of 10.4.", "The lowest optical vibration's kinetic energy is 85% Ti and 15% O, and the highest one's 86% O and 14% Si.", "The structure's symmetry forbids piezoelectricity.", "For comparison, the crystal was relaxed again and calculated wholly in PBEsol, with a U of 4 eV on Ti. Its volume there is 0.6% larger. Its gap on the k-mesh is then 3.13 eV. That gives a mean electronic permittivity of 3.72 and a static one of 10.8, with the lowest vibration at 119 cm⁻¹. That relaxation, and any run in PBEsol with phonons or Berry phases, count in this record's times, but not in its values."]}, "run_times": {"this_property": ["r²SCAN+U finite-difference Γ-point phonons with their ground state (11 atoms, 144 k-points, spin-polarised): 11 min on 16 vCPUs (AMD EPYC).", "r²SCAN+U single point with Berry-phase polarisation, 34 runs (11 atoms, 252 k-points, spin-polarised): 33 to 94 s each on 16 vCPUs, summing to 34 min.", "HSE06 single point (11 atoms, 36 k-points, spin-polarised): 80 s on 16 vCPUs (AMD EPYC).", "HSE06 DFPT permittivity and Born charges with their ground state (11 atoms, 36 k-points, 96-point k-mesh for the field's response in a reduced basis, 192-point k-mesh for the sum of the electric susceptibility, 3×3×3 k-mesh for the exact exchange in that response, spin-polarised): 2.4 h on 32 vCPUs (Intel Xeon).", "PBEsol+U single point, 5 runs (11 atoms, spin-polarised): from 7 s (80 k-points) to 70 s (324 k-points) on 4 vCPUs, summing to 1.7 min.", "PBEsol+U search for the lowest filling of the orbitals, 2 runs (11 atoms, 24 k-points, spin-polarised, light settings): 6 to 66 s each on 4 vCPUs.", "PBEsol+U relaxation (11 atoms, 80 k-points, spin-polarised, 6 steps): 19 s on 4 vCPUs (Intel Xeon 6975P-C).", "PBEsol+U single point with band energies, 3 runs (11 atoms, 324 k-points, spin-polarised): from 17 s (bands at 10 k-points) to 43 s (bands at 147 k-points) on 4 vCPUs, summing to 83 s.", "PBEsol+U DFPT Γ-point phonons, permittivity and Born charges with their ground state (11 atoms, 80 k-points, 128-point k-mesh for the field's response in a reduced basis, 224-point k-mesh for the sum of the electric susceptibility, spin-polarised): 2.6 min on 16 vCPUs (AMD EPYC).", "Together these used 91 vCPU-hours."]}}